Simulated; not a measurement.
{"material": "amorphous SiO₂/largely crystalline HfO₂ with an oxide layer of 75% Th and 25% Ge", "family": "dipole layers between amorphous silica and largely crystalline hafnia", "design": {"dopant": "Ge", "codopant": "Th", "share": 75}, "added_cations_1e14_per_cm2": {"Ge": 1.81, "Th": 5.44}, "method": "Learned potentials made this structure. NEP89 quenched the two films, and PET-MAD relaxed them, and then, with every mass set to 25 u, melted the middle of the stack at 5000 K, held it at 3200 K for 4.5 ps, cooled it to 1400 K in 9 ps and then to 100 K, and relaxed it. r²SCAN at 500 eV (PAW, Γ point, dipole correction) then relaxed it for up to 12 steps, towards 0.12 eV/Å. Atoms tagged 0 stayed where the potentials put them, and those tagged 2 moved as one body. The undoped stacks' and crystalline oxides' values were calculated beforehand in the DFT code, with the same PAW files. A threshold shift is the vacuum step of a blank, which is the same stack with a layer of HfO₂, less this stack's.", "check_against_measurements": "This method missed its check: for six elements, differences between mean shifts were 0.32 V off, where 0.25 was allowed and predicting no change gives 0.44. That supports a large change's direction, and not its size. The other quantities are unchecked. No measured shift was compared for Ge. No measured shift was compared for Th.", "limits": "There is no silicon channel, gate metal or fixed charge, and the layer was put at the interface by hand. The potentials have no explicit long-range electrostatics. PET-MAD's energies favour large dipoles more than r²SCAN's do, so it probably exaggerates differences between layers. The slab's free faces can set its gap. The melt's height is fixed by an assumed volume for each oxide, which the added thickness mostly repeats.", "note": "This is one small glass. Its step scatters from glass to glass by 0.6 to 1.2 V, depending on the layer, so only the mean of many is a prediction. A state's shares are as the DFT code divides it among the atoms, and another division would give other shares.", "zero_of_the_shifts": "The blank only adds HfO₂ to HfO₂, which should shift nothing, yet its vacuum step lies 0.26 ± 0.05 V from that of the stack with no layer, for an unknown cause. So the zero of these shifts is unsure by about that much, and those from the blank were mostly more negative than the measured ones.", "threshold_shift_of_all_cells_V": {"mean": -0.305, "standard_error": 0.062, "cells": 126, "mean_from_the_stack_with_no_layer": -0.036}, "r2SCAN": {"vacuum_step_hafnia_less_silica_eV": -0.775, "slab_gap_eV": 4.269, "highest_filled_state_shares": {"O": 0.94, "Si": 0.0, "Hf": 0.04, "Th": 0.02, "Ge": 0.0}, "lowest_empty_state_shares": {"O": 0.4, "Si": 0.0, "Hf": 0.58, "Th": 0.02, "Ge": 0.0}, "threshold_shift_V": 0.041, "largest_force_left_eV_per_angstrom": 0.093, "dopants": {"Ge": {"effective_coordination_number": 3.95, "oxygen_bond_angstrom": 1.748, "share_of_its_oxygens_on_Si": 0.14, "share_of_its_oxygens_on_Hf": 0.43}, "Th": {"effective_coordination_number": 5.87, "oxygen_bond_angstrom": 2.34, "share_of_its_oxygens_on_Si": 0.26, "share_of_its_oxygens_on_Hf": 0.71}}, "Si_O_Si_bridges": 44, "oxygens_on_one_Si": 8, "O_O_bonds": 0}, "structure_from_the_learned_potentials": {"cell_angstrom": [10.5, 10.5, 30.0], "elements": "O O Si O O O O O O O Si O O O Si Si O O Si Si O O Si Si O O Si O Si Si O Si Si Si Si Si O Si Si O Si O Si O O O O O Si O O O O O O Si O O O O O O O Si O O Si O O O O O O Hf Hf Hf O O O Hf O O O O O Hf O O O Hf Hf Hf O O O Hf O O O O O Hf O O O O O O O Hf O O O O Hf O Hf O O Hf Hf O O O Hf O O O O O Hf O Hf Hf Hf Hf O Hf O O O Hf O Hf O Th O Th O Th O O Ge Th Th Ge O O O O O O O O O Th O O", "tags": "101000101101001011110110100000111000111111111010111100001000001000010111221122212111221111121222212112122121221211111212211122222221111211122221111111111111111111111111", "positions_angstrom": [[8.621, 8.46, 10.387], [10.096, 2.97, 6.349], [1.188, 9.546, 11.564], [10.276, 7.886, 8.472], [8.275, 9.634, 7.829], [0.673, 5.413, 7.591], [8.188, 4.918, 10.672], [6.567, 9.819, 5.684], [0.977, 6.217, 9.989], [1.862, 10.407, 12.74], [7.968, 6.648, 6.698], [2.27, 6.702, 17.148], [10.433, 0.871, 7.894], [6.603, 4.826, 8.69], [5.093, 7.734, 10.969], [10.237, 1.318, 6.339], [3.894, 2.507, 11.5], [8.763, 2.035, 13.473], [7.693, 1.821, 12.269], [1.363, 4.912, 10.812], [8.426, 7.992, 5.842], [1.842, 5.514, 12.275], [5.026, 3.473, 12.235], [3.906, 7.888, 8.248], [4.108, 6.653, 11.656], [9.047, 0.356, 5.714], [1.273, 0.52, 8.725], [5.052, 3.951, 6.868], [8.095, 9.594, 6.216], [8.754, 8.41, 8.781], [5.58, 4.436, 11.055], [6.677, 9.483, 12.925], [3.2, 2.668, 10.032], [2.573, 0.771, 6.185], [4.541, 2.48, 7.319], [5.128, 10.182, 6.349], [2.004, 8.13, 11.567], [9.468, 1.491, 14.834], [9.086, 8.05, 11.935], [0.624, 8.918, 16.913], [6.669, 5.281, 10.241], [5.452, 8.894, 12.03], [2.712, 6.948, 12.376], [2.551, 4.164, 10.052], [2.906, 7.207, 13.939], [2.347, 10.496, 7.62], [6.345, 2.612, 12.649], [4.578, 6.407, 8.099], [9.186, 3.694, 10.331], [0.072, 3.982, 11.204], [6.369, 6.85, 10.52], [8.464, 2.352, 10.911], [7.896, 7.128, 8.267], [5.435, 1.147, 7.031], [3.135, 2.264, 6.523], [9.962, 4.317, 7.311], [7.282, 0.275, 12.143], [4.354, 2.448, 8.926], [2.32, 7.533, 8.009], [6.473, 6.124, 6.341], [8.878, 5.3, 6.588], [1.109, 0.936, 5.504], [4.293, 8.418, 9.73], [0.96, 6.769, 8.485], [9.624, 3.639, 8.758], [4.681, 8.892, 7.234], [5.628, 5.337, 7.492], [1.936, 1.766, 9.558], [3.78, 10.468, 5.425], [10.239, 9.171, 12.2], [8.436, 1.497, 16.122], [1.026, 10.003, 9.992], [5.68, 5.791, 22.564], [6.935, 2.289, 24.146], [8.446, 5.874, 20.131], [3.319, 2.218, 20.187], [8.403, 5.794, 22.751], [5.681, 2.29, 22.564], [5.643, 0.541, 24.52], [3.084, 7.503, 18.773], [5.641, 7.546, 24.52], [2.916, 1.848, 18.221], [7.815, 5.565, 18.241], [1.417, 8.605, 19.418], [0.388, 4.042, 24.512], [9.519, 7.542, 23.039], [10.43, 5.898, 18.888], [9.72, 7.36, 20.957], [6.37, 9.083, 17.163], [1.714, 2.762, 16.548], [6.652, 2.461, 20.522], [6.937, 9.288, 24.146], [0.338, 2.952, 18.001], [3.155, 2.292, 22.76], [5.683, 9.287, 22.562], [9.518, 4.042, 23.038], [0.389, 0.541, 24.513], [2.824, 5.912, 19.95], [8.405, 9.291, 22.752], [5.274, 2.371, 19.029], [6.997, 0.541, 20.599], [4.267, 7.544, 23.05], [8.399, 2.511, 19.335], [8.084, 7.54, 24.569], [2.83, 4.042, 24.572], [4.393, 7.627, 20.91], [5.642, 4.044, 24.521], [9.701, 4.227, 20.883], [8.082, 4.042, 24.564], [1.68, 9.291, 24.145], [4.409, 3.913, 20.934], [0.388, 7.542, 24.513], [8.706, 7.654, 16.791], [8.561, 9.07, 19.185], [5.229, 5.8, 20.419], [1.701, 0.905, 20.163], [10.484, 2.164, 20.031], [0.431, 5.786, 22.556], [9.66, 5.205, 16.06], [1.681, 5.79, 24.144], [6.936, 5.792, 24.145], [5.026, 6.623, 18.455], [10.422, 0.327, 18.605], [6.439, 3.493, 16.826], [9.518, 0.543, 23.04], [3.153, 9.294, 22.76], [2.829, 0.542, 24.575], [3.153, 5.793, 22.758], [0.428, 2.29, 22.558], [8.084, 0.54, 24.567], [4.269, 0.543, 23.051], [4.34, 0.662, 20.952], [6.761, 7.004, 17.276], [1.966, 10.47, 18.27], [10.205, 9.297, 20.292], [4.269, 4.044, 23.049], [3.77, 9.429, 18.627], [1.008, 5.372, 20.518], [6.942, 4.526, 20.558], [0.43, 9.287, 22.558], [8.401, 2.291, 22.751], [1.682, 2.291, 24.144], [2.827, 7.542, 24.573], [0.149, 6.847, 16.93], [9.619, 6.598, 12.404], [10.489, 5.196, 13.989], [1.635, 3.493, 20.379], [8.931, 9.873, 17.123], [0.466, 7.139, 14.918], [3.881, 5.503, 15.302], [0.035, 2.674, 15.171], [1.801, 0.769, 16.274], [5.285, 9.85, 15.936], [1.619, 9.367, 14.782], [8.605, 3.541, 17.282], [5.06, 2.527, 17.251], [6.886, 7.137, 20.311], [1.812, 4.476, 15.232], [5.888, 6.378, 15.71], [3.724, 9.186, 15.68], [3.737, 3.521, 16.598], [4.459, 4.257, 13.517], [5.181, 1.003, 16.446], [9.977, 10.464, 14.866], [9.651, 0.593, 21.013], [5.82, 9.372, 20.15], [7.837, 8.368, 12.925], [6.26, 9.842, 14.448]]}, "structure_after_r2SCAN": {"cell_angstrom": [10.5, 10.5, 30.0], "elements": "O O Si O O O O O O O Si O O O Si Si O O Si Si O O Si Si O O Si O Si Si O Si Si Si Si Si O Si Si O Si O Si O O O O O Si O O O O O O Si O O O O O O O Si O O Si O O O O O O Hf Hf Hf O O O Hf O O O O O Hf O O O Hf Hf Hf O O O Hf O O O O O Hf O O O O O O O Hf O O O O Hf O Hf O O Hf Hf O O O Hf O O O O O Hf O Hf Hf Hf Hf O Hf O O O Hf O Hf O Th O Th O Th O O Ge Th Th Ge O O O O O O O O O Th O O", "tags": "101000101101001011110110100000111000111111111010111100001000001000010111221122212111221111121222212112122121221211111212211122222221111211122221111111111111111111111111", "positions_angstrom": [[8.592, 8.571, 10.367], [10.096, 2.97, 6.349], [1.198, 9.543, 11.473], [10.276, 7.886, 8.472], [8.275, 9.634, 7.829], [0.673, 5.413, 7.591], [8.165, 4.94, 10.67], [6.567, 9.819, 5.684], [0.907, 6.196, 9.97], [1.922, 10.444, 12.575], [7.968, 6.648, 6.698], [2.029, 7.016, 16.913], [10.433, 0.871, 7.894], [6.603, 4.826, 8.69], [5.098, 7.77, 10.955], [10.237, 1.318, 6.339], [3.8, 2.611, 11.506], [8.697, 2.267, 13.248], [7.574, 1.902, 12.138], [1.324, 4.882, 10.75], [8.426, 7.992, 5.842], [1.843, 5.5, 12.182], [4.939, 3.581, 12.237], [3.906, 7.888, 8.248], [4.102, 6.69, 11.617], [9.047, 0.356, 5.714], [1.273, 0.52, 8.725], [5.052, 3.951, 6.868], [8.095, 9.594, 6.216], [8.754, 8.41, 8.781], [5.523, 4.498, 11.027], [6.662, 9.559, 12.89], [3.179, 2.687, 10.011], [2.573, 0.771, 6.185], [4.541, 2.48, 7.319], [5.128, 10.182, 6.349], [1.959, 8.102, 11.433], [9.36, 1.718, 14.614], [9.068, 8.152, 11.896], [0.354, 9.172, 16.702], [6.647, 5.312, 10.238], [5.447, 8.933, 12.014], [2.678, 6.955, 12.284], [2.491, 4.168, 9.93], [2.79, 7.264, 13.836], [2.347, 10.496, 7.62], [6.23, 2.652, 12.588], [4.578, 6.407, 8.099], [9.132, 3.703, 10.301], [0.034, 3.956, 11.169], [6.378, 6.891, 10.504], [8.319, 2.374, 10.75], [7.896, 7.128, 8.267], [5.435, 1.147, 7.031], [3.135, 2.264, 6.523], [9.962, 4.317, 7.311], [7.243, 0.337, 12.076], [4.354, 2.448, 8.926], [2.32, 7.533, 8.009], [6.473, 6.124, 6.341], [8.878, 5.3, 6.588], [1.109, 0.936, 5.504], [4.302, 8.448, 9.711], [0.96, 6.769, 8.485], [9.624, 3.639, 8.758], [4.681, 8.892, 7.234], [5.628, 5.337, 7.492], [1.938, 1.745, 9.568], [3.78, 10.468, 5.425], [10.266, 9.22, 12.189], [8.279, 1.753, 15.855], [0.98, 9.971, 9.92], [5.381, 6.142, 22.257], [6.636, 2.64, 23.838], [8.184, 6.171, 19.841], [3.045, 2.537, 19.929], [8.104, 6.145, 22.443], [5.382, 2.641, 22.256], [5.344, 0.892, 24.213], [2.815, 7.817, 18.539], [5.342, 7.897, 24.212], [2.653, 2.114, 18.005], [7.601, 5.742, 17.97], [1.16, 8.912, 19.2], [0.089, 4.393, 24.204], [9.22, 7.893, 22.731], [10.172, 6.204, 18.639], [9.371, 7.714, 20.657], [6.127, 9.361, 17.093], [1.553, 2.976, 16.352], [6.427, 2.794, 20.263], [6.638, 9.639, 23.838], [0.122, 3.227, 17.761], [2.856, 2.644, 22.452], [5.384, 9.638, 22.255], [9.218, 4.393, 22.73], [0.09, 0.892, 24.205], [2.555, 6.227, 19.712], [8.106, 9.642, 22.444], [5.086, 2.634, 18.739], [6.733, 0.894, 20.432], [3.968, 7.896, 22.742], [8.144, 2.828, 19.06], [7.785, 7.891, 24.261], [2.53, 4.393, 24.264], [4.155, 7.963, 20.569], [5.342, 4.395, 24.213], [9.423, 4.546, 20.599], [7.783, 4.393, 24.257], [1.381, 9.642, 23.838], [4.123, 4.236, 20.619], [0.088, 7.893, 24.205], [8.474, 7.904, 16.634], [8.234, 9.48, 18.955], [4.928, 6.098, 20.087], [1.42, 1.224, 19.938], [10.229, 2.495, 19.769], [0.132, 6.137, 22.248], [9.466, 5.446, 15.842], [1.382, 6.141, 23.837], [6.637, 6.143, 23.838], [4.662, 6.748, 18.09], [10.167, 0.599, 18.339], [6.238, 3.789, 16.468], [9.219, 0.894, 22.732], [2.854, 9.645, 22.452], [2.53, 0.894, 24.267], [2.854, 6.144, 22.451], [0.129, 2.641, 22.25], [7.785, 0.892, 24.26], [3.97, 0.894, 22.744], [4.06, 0.976, 20.652], [6.547, 7.268, 17.17], [1.717, 10.754, 18.062], [9.916, 9.648, 20.022], [3.97, 4.395, 22.741], [3.521, 9.727, 18.328], [0.752, 5.684, 20.249], [6.653, 4.875, 20.311], [0.131, 9.638, 22.25], [8.102, 2.642, 22.444], [1.383, 2.642, 23.836], [2.528, 7.893, 24.266], [-0.089, 7.108, 16.7], [9.566, 6.667, 12.227], [10.43, 5.341, 13.838], [1.373, 3.82, 20.112], [8.691, 10.126, 16.865], [0.293, 7.373, 14.714], [3.792, 5.734, 15.293], [-0.076, 2.898, 14.95], [1.629, 0.965, 16.061], [5.112, 10.053, 15.776], [1.447, 9.503, 14.623], [8.416, 3.804, 17.006], [4.944, 2.768, 16.966], [6.588, 7.445, 19.715], [1.679, 4.727, 15.145], [5.781, 6.731, 15.528], [3.597, 9.357, 15.432], [3.565, 3.696, 16.401], [4.398, 4.4, 13.498], [5.038, 1.242, 16.159], [9.845, 10.693, 14.632], [9.364, 0.94, 20.725], [5.598, 9.73, 19.831], [7.852, 8.474, 12.923], [6.248, 9.96, 14.404]]}, "run_times": ["melt and quench of 2 cells with the learned potential PET-MAD, 64 runs (168 atoms): 3,576 to 6,918 s each on 4 vCPUs (AMD EPYC, Intel Xeon).", "r²SCAN relaxation, 127 runs (168 atoms): 183 to 1,219 s each on 16 vCPUs (AMD EPYC, Intel Xeon).", "HSE06 single point, 4 runs (168 atoms): 518 to 1,259 s each on 16 vCPUs (AMD EPYC, Intel Xeon)."]}